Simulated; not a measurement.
{"formula": "PbBrF", "space_group": "P4/nmm", "property": "relaxed structure and ground state", "method": {"name": "optB88-vdW", "program": "VASP 6.6.1", "in_general": "The crystal is relaxed with density functional theory in VASP, a plane-wave PAW code, using optB88-vdW, a nonlocal van der Waals functional, with spin. DFT starts from a learned potential's guess (PET-MAD or PET-OMat) where that lies near the starting structure, and from the starting structure too where the guess goes far. A few collinear magnetic orders are tried wherever a moment survives, and the relaxation keeps the starting symmetry unless such an order lowers it. All this is at 0 K, for perfectly ordered crystals, without zero-point energy, spin–orbit coupling or a Hubbard U. VASP gives the energies, forces and stresses, and our own optimiser moves the atoms and the cell, with the stress corrected for the finite cutoff.", "caveats": ["Spin–orbit coupling, which is left out, may narrow this gap. In our tests on 186 insulators with lead, pooled over methods from PBE and r²SCAN to hybrids and G₀W₀, it took 0.3 eV off the gap in the median, and up to 1.4."]}, "structure": {"origin_choice": 2, "cell": {"a": 4.205, "c": 7.656}, "sites": [["Pb", "2c", 0.25, 0.25, 0.1927], ["Br", "2c", 0.25, 0.25, 0.6481], ["F", "2a", 0.75, 0.25, 0]], "relaxed_in": "optB88-vdW", "starting_structure": "a measured one from the Crystallography Open Database", "before_relaxation": {"space_group": "P4/nmm", "origin_choice": 2, "cell": {"a": 4.18, "c": 7.59}, "sites": [["Pb", "2c", 0.25, 0.25, 0.195], ["Br", "2c", 0.25, 0.25, 0.65], ["F", "2a", 0.75, 0.25, 0]]}}, "values": {"volume_Å3_per_atom": 22.56, "density_g_per_cm3": 7.51, "formation_energy_eV_per_atom": -1.791, "band_gap_eV": 2.56, "least_direct_gap_eV": 2.56, "magnetic_order": "none"}, "measured": ["Measured at an unlisted temperature: a = 4.180 Å and c = 7.590 Å (Bannister, Mineralogical Magazine and Journal of the Mineralogical Society, 1935; COD 9011785). Cells that old were often given in kX units, and so may be 0.2% too short. The relaxed volume is 2.1% larger. In the measured cell, the relaxed fractional coordinates put every atom within 0.02 Å of its measured place."], "notes_on_the_results": {"notes": ["Relaxed PbBrF: space group P4/nmm, 6 atoms in the primitive cell, 22.56 Å³ per atom, 7.51 g/cm³", "Neighbours: Pb has 4 F at 2.57 Å and 5 Br (4 at 3.21 and 1 at 3.49 Å) [1 more Br at 4.17 Å]. Br has 5 Pb (4 at 3.21 and 1 at 3.49 Å). F has 4 Pb at 2.57 Å.", "Formation energy: −1.791 eV per atom, from fcc Pb (space group Fm-3m), solid Br₂ (space group Cmce) and F₂ molecules.", "Magnetism: no moments survive from a start with parallel spins.", "Band gap (optB88-vdW): 2.56 eV, direct, at Z. Spin–orbit coupling, which is left out, may narrow this gap. In our tests on 186 insulators with lead, pooled over methods from PBE and r²SCAN to hybrids and G₀W₀, it took 0.3 eV off the gap in the median, and up to 1.4."]}, "run_times": {"this_calculation": ["VASP, optB88-vdW single point (6 atoms, 36 k-points, spin-polarised, light settings): 22 s on 16 vCPUs (AMD EPYC).", "The learned potential PET-OMat, finite-difference Hessian to precondition DFT's relaxation, 2 runs (6 atoms): 10 to 11 s each on 4 vCPUs (AMD EPYC).", "VASP, optB88-vdW relaxation, 2 runs (6 atoms): 57 s (36 k-points, 4 steps) and 1.9 min (150 k-points, 3 steps) on 16 vCPUs.", "VASP, optB88-vdW single point with band energies (6 atoms, 64 k-points, bands at 78 k-points): 49 s on 16 vCPUs (AMD EPYC).", "Together these used 66 vCPU-minutes."]}}